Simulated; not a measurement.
{"formula": "Y2Cr4Co3C3", "space_group": "C2/c", "property": "plasma frequency and Fermi velocity", "method": {"name": "r²SCAN", "program": "The DFT code and BoltzTraP2 26.3.1", "known_error": "In our tests on 28 metals, its plasma frequencies missed the measured ones by 13% in the median and were mostly too high, most of all in the magnets Fe and FeSn, at 1.7 and 2.6 times the measured."}, "notes": ["BoltzTraP2 interpolated the bands from 524 irreducible k-points. The sums over the Fermi surface are at 300 K, without spin–orbit coupling. The plasma frequency is Drude's, unscreened. All electrons are taken to have one mean free path λ, which isn't calculated. Correlations that make electrons heavier are left out.", "These are the figures of the magnetic order that is given, and can change much with that order.", "The remaining notes are on the crystal's structure and ground state.", "r²SCAN puts the magnetic metals Cr, Fe and Co too low in energy beside many of their compounds, so one that has been made can seem unstable, most of all where that element is among its competing phases.", "r²SCAN can give a metal moments that are too large, or that the real one lacks, and can choose the wrong order."], "values": {"plasma_frequency_eV": 2.12, "rms_fermi_velocity_1e5_m_per_s": 1.99, "resistivity_times_mean_free_path_1e-16_ohm_m2": 23.7, "lowest_plasma_frequency_eV": 1.55, "highest_plasma_frequency_eV": 2.5, "resistivity_times_mean_free_path_along_best_axis_1e-16_ohm_m2": 17.6, "resistivity_times_mean_free_path_along_worst_axis_1e-16_ohm_m2": 38.2, "spin_polarisation_of_current_percent": -40}, "structure": {"cell": {"a": 8.942, "b": 5.186, "c": 13.483, "beta": 103.63}, "sites": [["Y", "8f", 0.0357, 0.0802, 0.8741], ["Cr", "8f", 0.1101, 0.4046, 0.0765], ["Cr", "8f", 0.2293, 0.4224, 0.4237], ["Co", "4e", 0, 0.4197, 0.25], ["Co", "8f", 0.2499, 0.3368, 0.7503], ["C", "4c", 0.25, 0.25, 0], ["C", "8f", 0.0901, 0.2703, 0.5]], "relaxed_in": "r²SCAN", "starting_structure": "a calculated one from the Open Quantum Materials Database"}, "ground_state": {"method": "r²SCAN", "program": "dft", "energy_above_hull_meV_per_atom": 136, "magnetic_order": "ferromagnetic"}, "notes_on_the_results": {"notes": ["The plasma frequency is 2.50 eV at 5° from a, 2.18 along b and 1.55 at 5° from the normal to the ab plane, with a root mean square of 2.12.", "The resistivity times λ is 17.6 × 10⁻¹⁶ Ω m² at 6° from a, 22.8 along b and 38.2 at 6° from the normal to the ab plane, with a harmonic mean of 23.7.", "The mean plasma frequency is 1.16 eV for the majority spin and 1.77 eV for the minority spin, which add in squares. In these sums the two spins have 0.30 and 0.25 states per eV and atom, with root-mean-square velocities of 1.48 and 2.46 × 10⁵ m/s. With one relaxation time, the current's spin polarisation is 40%, in favour of the minority spin."]}, "run_times": {"this_property": ["r²SCAN single point with band energies, 8 runs (24 atoms, 300 k-points, spin-polarised): from 92 s to 3.8 min (both of those: bands at 160 k-points) on 16 vCPUs (Intel Xeon), summing to 18 min.", "BoltzTraP2, band interpolation and Boltzmann transport, 3 runs (24 atoms, 25 bands): from 5 s (70 irreducible k-points) to 8 s (524 irreducible k-points) on 4 vCPUs (AMD EPYC), summing to 19 s.", "Together these used 4.9 vCPU-hours."]}}